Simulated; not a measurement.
{"formula": "Li2CdSnS4", "space_group": "Pmn2_1", "property": "point defect", "of": {"defect": "S vacancy", "site": ["S", "2a", 0, 0.6847, 0.63]}, "method": {"name": "HSE06 supercell at one k-point, with the atoms held where r²SCAN left them after a search in PBEsol, and corrected for its size", "program": "VASP 6.6.1, with our DFT code for the band gap and the permittivities, and pydefect 0.10.1 for the correction", "known_error": "Seven anion vacancies' levels were 0.5 eV from measured ones on average."}, "notes": ["Only the nearest neighbours are listed, so longer bonds may be left out.", "The remaining notes are on the crystal's structure and ground state.", "The gap in r²SCAN is typically 20 to 30% too narrow, by our tests."], "caution": "Some of these results are doubtful; see the notes after them.", "values": {"host_band_gap_eV": 3.07, "stable_charges": [2, 0], "transition_levels": [{"charges": "+2/0", "above_valence_band_eV": 1.22, "below_conduction_band_eV": 1.85}]}, "structure": {"cell": {"a": 8, "b": 6.988, "c": 6.536}, "sites": [["Li", "4b", 0.2482, 0.1684, 0], ["Cd", "2a", 0, 0.3419, 0.5], ["Sn", "2a", 0, 0.6698, 0.9977], ["S", "2a", 0, 0.3424, 0.1089], ["S", "2a", 0, 0.6847, 0.63], ["S", "4b", 0.2408, 0.8375, 0.1257]], "relaxed_in": "r²SCAN", "starting_structure": "a measured one from the Crystallography Open Database"}, "ground_state": {"method": "r²SCAN", "program": "our DFT code", "energy_above_hull_meV_per_atom": 0, "magnetic_order": "none"}, "notes_on_the_results": {"notes": ["Charges from +2 to −2 were calculated, in a supercell of 48 atoms whose images lie 9.6 Å apart. There, at one mean-value k-point, away from Γ, VASP relaxed 16 defect structures with PBEsol, and then, with r²SCAN, the best at each charge that the defect held. A relaxation stops, often at its first step in the second functional, once it is predicted to gain under 4 meV more in the first or 8 meV in the second, and that gain is counted. One that runs out of steps may have up to 50 meV left. The size correction (after Kumagai and Oba) uses a static permittivity of 6.5 to 8.2 by axis. Of three sites it is on the one that is lowest at a charge of +2, by 0.04 and 0.19 eV in PBEsol. Its other charges were started only there, and on another site its levels may differ.", "VASP then ran HSE06 on four of the defect's structures and on the perfect cell, with the atoms held. Those are the states that were stable in r²SCAN or might become so, and the hybrid hasn't tested any other charge. The valence-band top is the perfect cell's highest level, moved by r²SCAN's step from its k-point to the true top, and the gap of 3.1 eV is HSE06's by our DFT code. These values leave out spin–orbit coupling, which narrows the ground state's gap by 0.02 eV.", "As the Fermi level rises through the gap, the defect's charge goes from +2 to 0. (+2/0) lies 1.22 eV above the valence-band top and 1.85 eV below the conduction-band bottom. It takes more than one electron at once (negative U), and there the charge +1 lies 0.11 eV higher. No negative state was found to be stable in the gap (though the crossing (0/−1) lies only 0.36 eV inside the conduction band).", "Counting from the valence-band top, the study from r²SCAN's energies, in the same gap, has (+2/0) at 1.11 eV.", "At a charge of +2, one Sn atom nearby moves 1.1 Å away from the site, and then has 3 S at 2.34 Å. At a charge of 0, its nearest Sn (at first 2.41 Å away) moves about 0.45 Å inwards, its 2 nearest Li (at first 2.42 Å away) move about 0.25 Å outwards, and its nearest Cd (at first 2.54 Å away) moves about 0.3 Å inwards.", "HSE06 often makes so wide a gap too narrow, by a few tenths of an eV or, in the widest, by over 2 eV, so levels may lie further from one edge or both than is given, and one just inside the true gap may be missed."]}, "run_times": {"this_property": ["Our DFT code, r²SCAN single point (16 atoms, 36 k-points): 12 s on 4 vCPUs (Intel Xeon 6975P-C).", "Our DFT code, HSE06 single point (16 atoms, 36 k-points): 82 s on 16 vCPUs (AMD EPYC).", "Our DFT code, r²SCAN single point with band energies (16 atoms, 54 k-points, bands at 4 k-points): 20 s on 4 vCPUs (AMD EPYC).", "Our DFT code, r²SCAN DFPT Γ-point phonons, permittivity and Born charges with their ground state (16 atoms, 48 k-points, further k-points of its own for the field's response): 93 s on 16 vCPUs (Intel Xeon).", "pydefect, finite-size charge corrections, 19 runs: 2 to 3 s each on 4 vCPUs, summing to 41 s.", "Its runs, timed or not, include those on the perfect crystal, and the semilocal search for the defect's structures."]}}